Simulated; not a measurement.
{"material": "amorphous SiO₂/largely crystalline HfO₂ with an oxide layer of 75% Zr and 25% Ta", "family": "dipole layers between amorphous silica and largely crystalline hafnia", "design": {"dopant": "Zr", "codopant": "Ta", "share": 25}, "added_cations_1e14_per_cm2": {"Ta": 1.81, "Zr": 5.44}, "method": "Learned potentials made this structure. NEP89 quenched the two films, and PET-MAD relaxed them, and then, with every mass set to 25 u, melted the middle of the stack at 5000 K, held it at 3200 K for 4.5 ps, cooled it to 1400 K in 9 ps and then to 100 K, and relaxed it. r²SCAN at 500 eV (PAW, Γ point, dipole correction) then relaxed it for up to 12 steps, towards 0.12 eV/Å. Atoms tagged 0 stayed where the potentials put them, and those tagged 2 moved as one body. The undoped stacks' and crystalline oxides' values were calculated beforehand in the DFT code, with the same PAW files. A threshold shift is the vacuum step of a blank, which is the same stack with a layer of HfO₂, less this stack's.", "check_against_measurements": "This method missed its check: for six elements, differences between mean shifts were 0.32 V off, where 0.25 was allowed and predicting no change gives 0.44. That supports a large change's direction, and not its size. The other quantities are unchecked. No measured shift was compared for Zr.", "limits": "There is no silicon channel, gate metal or fixed charge, and the layer was put at the interface by hand. The potentials have no explicit long-range electrostatics. PET-MAD's energies favour large dipoles more than r²SCAN's do, so it probably exaggerates differences between layers. The slab's free faces can set its gap. The melt's height is fixed by an assumed volume for each oxide, which the added thickness mostly repeats.", "note": "This is one small glass. Its step scatters from glass to glass by 0.6 to 1.2 V, depending on the layer, so only the mean of many is a prediction. A state's shares are as the DFT code divides it among the atoms, and another division would give other shares.", "zero_of_the_shifts": "The blank only adds HfO₂ to HfO₂, which should shift nothing, yet its vacuum step lies 0.26 ± 0.05 V from that of the stack with no layer, for an unknown cause. So the zero of these shifts is unsure by about that much, and those from the blank were mostly more negative than the measured ones. This layer's mean shift is negative from the blank and positive from the stack with no layer, so the calculation doesn't show which way it moves a threshold.", "threshold_shift_of_all_cells_V": {"mean": -0.126, "standard_error": 0.059, "cells": 127, "mean_from_the_stack_with_no_layer": 0.139}, "r2SCAN": {"vacuum_step_hafnia_less_silica_eV": -0.186, "slab_gap_eV": 3.156, "highest_filled_state_shares": {"O": 0.96, "Si": 0.0, "Hf": 0.01, "Ta": 0.01, "Zr": 0.01}, "lowest_empty_state_shares": {"O": 0.53, "Si": 0.47, "Hf": 0.0, "Ta": 0.0, "Zr": 0.0}, "threshold_shift_V": -1.307, "largest_force_left_eV_per_angstrom": 0.307, "dopants": {"Ta": {"effective_coordination_number": 4.77, "oxygen_bond_angstrom": 1.921, "share_of_its_oxygens_on_Si": 0.44, "share_of_its_oxygens_on_Hf": 0.22}, "Zr": {"effective_coordination_number": 5.27, "oxygen_bond_angstrom": 2.084, "share_of_its_oxygens_on_Si": 0.15, "share_of_its_oxygens_on_Hf": 0.63}}, "Si_O_Si_bridges": 43, "oxygens_on_one_Si": 9, "O_O_bonds": 0}, "HSE06_on_that_structure": {"vacuum_step_hafnia_less_silica_eV": -0.289, "slab_gap_eV": 4.175}, "structure_from_the_learned_potentials": {"cell_angstrom": [10.5, 10.5, 29.0], "elements": "O Si Si O O Si Si O O Si O O Si O O O O O Si O O O O O O O O O Si O O Si O O O Si Si O O O Si O O O Si O O Si O O Si Si Si O Si O O O O Si O O Si Si Si O Si Si O O O O Hf Hf O Hf Hf O O O Hf Hf O O O O O O O O O O Hf O O O Hf Hf Hf O O O O O O Hf O Hf O O O O O O O O O Hf Hf Hf O O O Hf O O O Hf O O Hf Hf Hf O O Hf O O Hf O O Hf O Hf O O O O O Ta O O Zr Zr O O Zr O Zr O Ta O O Zr O O O O Zr", "tags": "1000101111101001001100001010101011101111000010000101110001101010001001101211121122121222121222211212211122211212112222212111111212112122221111221111111111111111111111111", "positions_angstrom": [[10.278, 0.064, 9.826], [2.773, 7.508, 5.923], [5.548, 6.995, 6.727], [3.584, 1.217, 7.668], [2.553, 2.267, 9.89], [3.217, 6.475, 8.433], [10.322, 5.188, 10.498], [1.392, 2.8, 14.418], [5.204, 2.096, 9.669], [6.814, 7.976, 12.106], [7.675, 2.686, 9.041], [2.497, 7.604, 7.522], [1.743, 2.861, 11.234], [8.548, 8.969, 5.765], [0.393, 4.509, 6.501], [10.426, 10.025, 12.674], [6.854, 7.806, 7.239], [10.115, 5.268, 8.864], [3.789, 1.894, 9.072], [5.306, 8.47, 12.506], [9.142, 8.653, 8.335], [6.147, 5.694, 5.965], [2.276, 0.732, 5.535], [8.913, 0.657, 7.302], [0.777, 3.905, 10.563], [10.33, 0.14, 5.158], [0.967, 1.562, 11.687], [8.212, 4.478, 7.209], [10.27, 0.516, 11.424], [4.796, 1.503, 5.385], [9.087, 4.996, 11.501], [2.027, 4.667, 6.455], [2.973, 6.67, 9.968], [8.798, 1.184, 11.55], [6.445, 0.681, 12.495], [0.05, 9.358, 8.755], [6.206, 3.362, 9.252], [8.226, 9.569, 14.768], [7.725, 9.164, 11.534], [2.619, 8.015, 12.027], [6.69, 4.342, 6.666], [7.545, 0.778, 5.041], [4.416, 7.71, 5.77], [2.776, 3.269, 6.045], [7.474, 0.265, 11.323], [5.593, 3.934, 7.808], [2.401, 5.958, 5.487], [9.656, 5.201, 7.317], [9.346, 6.672, 6.706], [6.613, 6.799, 10.995], [8.824, 0.057, 5.77], [2.606, 3.772, 13.929], [1.791, 7.485, 10.736], [1.106, 8.5, 9.673], [1.202, 10.078, 5.863], [2.55, 5.073, 7.943], [4.798, 6.534, 8.087], [0.611, 6.466, 11.085], [4.02, 3.325, 14.597], [6.364, 1.635, 5.798], [5.815, 4.452, 10.33], [6.475, 1.238, 7.381], [5.868, 5.468, 11.607], [3.366, 1.736, 6.152], [7.773, 1.135, 8.364], [0.888, 9.844, 7.453], [4.0, 7.505, 12.802], [8.456, 7.984, 7.031], [6.737, 3.186, 5.553], [4.456, 6.016, 12.239], [7.318, 0.263, 9.65], [1.851, 8.677, 5.269], [4.568, 3.119, 19.94], [4.595, 2.144, 23.533], [6.229, 7.233, 19.873], [8.153, 3.095, 19.878], [1.137, 8.465, 19.852], [2.844, 0.996, 23.957], [6.227, 4.138, 16.576], [1.101, 5.0, 18.662], [2.842, 10.062, 22.429], [6.348, 10.06, 22.428], [9.966, 3.602, 16.899], [4.595, 3.397, 21.951], [8.252, 1.724, 14.82], [6.347, 8.688, 23.898], [9.845, 8.686, 23.909], [8.106, 8.649, 21.946], [2.903, 4.512, 20.33], [2.843, 6.248, 23.958], [10.048, 7.268, 19.491], [4.595, 0.673, 22.142], [9.842, 4.807, 22.434], [8.094, 5.925, 22.138], [6.346, 0.995, 23.956], [2.913, 9.759, 20.319], [8.1, 8.303, 19.645], [4.594, 7.395, 23.53], [2.914, 5.636, 18.096], [1.087, 8.649, 21.946], [8.097, 3.399, 21.949], [2.46, 6.946, 16.628], [3.677, 7.59, 14.375], [6.431, 1.972, 20.008], [1.094, 0.676, 22.14], [2.842, 4.808, 22.436], [4.594, 5.922, 22.143], [1.116, 3.331, 19.891], [8.098, 9.771, 18.28], [6.346, 3.437, 23.904], [8.134, 1.789, 18.105], [8.097, 0.676, 22.138], [9.766, 4.508, 20.278], [1.147, 9.792, 18.367], [1.094, 3.398, 21.954], [2.841, 8.688, 23.898], [6.345, 6.247, 23.956], [8.097, 2.143, 23.531], [6.345, 4.809, 22.433], [6.366, 5.626, 18.452], [4.596, 8.647, 21.946], [7.595, 7.25, 13.344], [4.916, 6.89, 17.579], [6.428, 0.649, 18.428], [1.079, 1.9, 18.391], [6.233, 9.794, 20.117], [2.818, 7.282, 19.478], [8.096, 7.395, 23.529], [2.631, 3.942, 16.869], [9.84, 3.435, 23.907], [1.12, 2.513, 16.35], [2.812, 0.643, 18.514], [1.091, 7.396, 23.53], [2.825, 2.011, 20.081], [9.842, 6.243, 23.958], [9.845, 10.057, 22.431], [9.845, 0.992, 23.959], [1.092, 5.924, 22.142], [4.576, 8.433, 19.764], [6.345, 4.543, 20.272], [9.825, 1.949, 20.062], [9.704, 5.586, 18.196], [2.845, 3.438, 23.909], [1.094, 2.142, 23.536], [7.997, 6.868, 18.155], [10.201, 6.322, 13.784], [8.029, 4.375, 18.3], [0.817, 8.576, 14.989], [2.157, 5.297, 14.27], [8.487, 5.563, 13.3], [4.334, 9.571, 18.062], [2.868, 1.314, 16.597], [9.879, 0.541, 18.536], [10.064, 10.09, 14.666], [6.138, 1.455, 16.341], [4.632, 1.741, 18.38], [4.518, 2.974, 16.496], [5.505, 9.46, 15.44], [4.246, 8.255, 16.232], [10.415, 0.761, 16.336], [1.057, 6.704, 15.097], [2.746, 3.489, 12.295], [4.574, 4.419, 18.376], [6.758, 0.37, 14.566], [8.386, 4.596, 14.843], [6.752, 4.775, 12.733], [10.404, 6.295, 16.48], [9.835, 9.725, 20.256], [8.014, 3.119, 16.222]]}, "structure_after_r2SCAN": {"cell_angstrom": [10.5, 10.5, 29.0], "elements": "O Si Si O O Si Si O O Si O O Si O O O O O Si O O O O O O O O O Si O O Si O O O Si Si O O O Si O O O Si O O Si O O Si Si Si O Si O O O O Si O O Si Si Si O Si Si O O O O Hf Hf O Hf Hf O O O Hf Hf O O O O O O O O O O Hf O O O Hf Hf Hf O O O O O O Hf O Hf O O O O O O O O O Hf Hf Hf O O O Hf O O O Hf O O Hf Hf Hf O O Hf O O Hf O O Hf O Hf O O O O O Ta O O Zr Zr O O Zr O Zr O Ta O O Zr O O O O Zr", "tags": "1000101111101001001100001010101011101111000010000101110001101010001001101211121122121222121222211212211122211212112222212111111212112122221111221111111111111111111111111", "positions_angstrom": [[10.26, 0.106, 9.764], [2.773, 7.508, 5.923], [5.548, 6.995, 6.727], [3.584, 1.217, 7.668], [2.51, 1.738, 10.033], [3.217, 6.475, 8.433], [10.509, 5.066, 10.426], [1.455, 2.523, 14.264], [5.181, 1.99, 9.645], [6.884, 7.721, 12.02], [7.652, 2.656, 9.062], [2.497, 7.604, 7.522], [1.739, 2.741, 11.141], [8.548, 8.969, 5.765], [0.393, 4.509, 6.501], [10.54, 9.926, 12.494], [6.854, 7.806, 7.239], [10.115, 5.268, 8.864], [3.76, 1.666, 9.148], [5.403, 8.224, 12.561], [9.142, 8.653, 8.335], [6.147, 5.694, 5.965], [2.276, 0.732, 5.535], [8.913, 0.657, 7.302], [1.165, 3.943, 10.261], [10.33, 0.14, 5.158], [0.572, 1.81, 11.666], [8.212, 4.478, 7.209], [10.17, 0.504, 11.373], [4.796, 1.503, 5.385], [9.322, 4.615, 11.406], [2.027, 4.667, 6.455], [2.974, 6.673, 9.958], [8.647, 0.983, 11.555], [6.314, 0.358, 12.394], [0.05, 9.358, 8.755], [6.148, 3.284, 9.232], [8.275, 9.101, 14.474], [7.706, 8.937, 11.368], [2.686, 7.998, 11.973], [6.69, 4.342, 6.666], [7.545, 0.778, 5.041], [4.416, 7.71, 5.77], [2.776, 3.269, 6.045], [7.38, 0.033, 11.236], [5.593, 3.934, 7.808], [2.401, 5.958, 5.487], [9.656, 5.201, 7.317], [9.346, 6.672, 6.706], [6.545, 6.606, 10.886], [8.824, 0.057, 5.77], [2.666, 3.507, 13.803], [1.789, 7.472, 10.732], [1.086, 8.499, 9.688], [1.202, 10.078, 5.863], [2.55, 5.073, 7.943], [4.798, 6.534, 8.087], [0.634, 6.412, 11.061], [4.074, 3.016, 14.422], [6.364, 1.635, 5.798], [5.642, 4.312, 10.312], [6.475, 1.238, 7.381], [5.83, 5.298, 11.582], [3.366, 1.736, 6.152], [7.773, 1.135, 8.364], [0.888, 9.844, 7.453], [4.01, 7.361, 12.767], [8.456, 7.984, 7.031], [6.737, 3.186, 5.553], [4.433, 5.857, 12.236], [7.28, 0.17, 9.569], [1.851, 8.677, 5.269], [4.684, 2.679, 19.677], [4.694, 1.688, 23.276], [6.393, 6.808, 19.788], [8.244, 2.669, 19.609], [1.239, 8.02, 19.606], [2.942, 0.539, 23.7], [6.358, 3.545, 16.11], [1.186, 4.599, 18.46], [2.94, 9.605, 22.173], [6.446, 9.604, 22.171], [10.075, 3.234, 16.741], [4.693, 2.94, 21.694], [8.38, 1.162, 14.619], [6.445, 8.231, 23.641], [9.944, 8.23, 23.652], [8.204, 8.192, 21.69], [3.046, 4.093, 20.025], [2.941, 5.792, 23.702], [10.148, 6.838, 19.262], [4.693, 0.216, 21.885], [9.941, 4.35, 22.177], [8.193, 5.468, 21.882], [6.444, 0.539, 23.699], [3.023, 9.329, 20.065], [8.258, 7.894, 19.434], [4.693, 6.938, 23.273], [3.036, 5.166, 17.971], [1.185, 8.192, 21.69], [8.196, 2.942, 21.692], [2.566, 6.519, 16.515], [3.523, 7.414, 14.298], [6.533, 1.537, 19.761], [1.192, 0.219, 21.884], [2.94, 4.351, 22.18], [4.692, 5.466, 21.886], [1.198, 2.899, 19.64], [8.211, 9.35, 18.052], [6.445, 2.98, 23.647], [8.223, 1.368, 17.848], [8.195, 0.219, 21.881], [9.834, 4.071, 20.007], [1.246, 9.359, 18.128], [1.192, 2.941, 21.697], [2.939, 8.231, 23.641], [6.443, 5.79, 23.7], [8.195, 1.686, 23.275], [6.443, 4.352, 22.176], [6.475, 5.308, 18.392], [4.694, 8.191, 21.69], [7.773, 6.946, 13.124], [4.973, 6.561, 17.612], [6.529, 0.211, 18.196], [1.18, 1.47, 18.183], [6.299, 9.36, 19.842], [2.901, 6.84, 19.328], [8.195, 6.938, 23.272], [2.745, 3.478, 16.755], [9.939, 2.978, 23.651], [1.244, 2.122, 16.171], [2.893, 0.22, 18.303], [1.19, 6.939, 23.274], [2.928, 1.598, 19.857], [9.94, 5.786, 23.702], [9.943, 9.6, 22.175], [9.943, 0.535, 23.702], [1.191, 5.467, 21.886], [4.678, 7.978, 19.538], [6.446, 4.099, 20.068], [9.911, 1.522, 19.814], [9.788, 5.14, 17.942], [2.943, 2.981, 23.652], [1.192, 1.685, 23.279], [8.093, 6.468, 17.952], [10.292, 6.042, 13.665], [8.039, 3.968, 18.03], [0.824, 8.333, 14.845], [2.229, 5.027, 14.135], [8.641, 5.219, 13.142], [4.374, 9.166, 17.84], [2.934, 0.865, 16.36], [9.977, 0.115, 18.296], [10.034, 9.851, 14.475], [6.179, 0.892, 16.131], [4.721, 1.301, 18.147], [4.639, 2.533, 16.264], [5.704, 8.849, 15.346], [4.298, 7.876, 16.166], [10.471, 0.412, 16.181], [1.17, 6.481, 14.965], [2.815, 3.264, 12.174], [4.796, 3.989, 18.082], [6.774, -0.128, 14.412], [8.594, 4.111, 14.584], [6.814, 4.573, 12.599], [10.5, 6.007, 16.309], [9.933, 9.284, 20.016], [8.149, 2.663, 15.976]]}, "run_times": ["melt and quench of 2 cells with the learned potential PET-MAD, 64 runs (169 atoms): 3,575 to 5,745 s each on 4 vCPUs (AMD EPYC).", "r²SCAN relaxation, 128 runs (169 atoms): 101 to 1,097 s each on 16 vCPUs (AMD EPYC, Intel Xeon).", "HSE06 single point, 4 runs (169 atoms): 649 to 826 s each on 16 vCPUs (AMD EPYC, Intel Xeon)."]}